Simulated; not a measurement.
{"formula": "CeMg12", "space_group": "I4/mmm", "property": "altermagnetism and spin splitting", "method": {"name": "r²SCAN", "program": "dft", "known_error": "Its classing of a given order agreed with a second analysis for all 137 antiferromagnets in our tests, so it is as sure as the calculated order and structure."}, "notes": ["These values belong to the calculated collinear order, which may well not be the real one, and another order would have others.", "The remaining notes are on the crystal's structure and ground state.", "r²SCAN leaves the 4f electron of trivalent Ce at the Fermi level, which can make an insulator a metal. A partly filled 4f shell has several states in r²SCAN, and a calculation can end in one that is up to 0.1 eV per atom above the lowest.", "r²SCAN can give a metal moments that are too large, or that the real one lacks, and can choose the wrong order."], "caution": "The crystal's structure or ground state is in some doubt; see the notes after the results.", "values": {"is_altermagnet": false, "largest_spin_moment_within_a_sphere_μB": 1.14}, "structure": {"cell": {"a": 10.303, "c": 5.894}, "sites": [["Ce", "2a", 0, 0, 0], ["Mg", "8f", 0.25, 0.25, 0.25], ["Mg", "8i", 0.3524, 0, 0], ["Mg", "8j", 0.2862, 0.5, 0]], "relaxed_in": "r²SCAN", "starting_structure": "a calculated one from the Materials Project"}, "ground_state": {"method": "r²SCAN", "program": "dft", "energy_above_hull_meV_per_atom": 0, "magnetic_order": "antiferromagnetic", "kind_of_order_is_decided_in_this_method": false}, "notes_on_the_results": {"notes": ["In the calculated order, spins are parallel out to 5.89 Å, and opposed in half of the Ce–Ce pairs at 7.86 Å and in all at 10.30 Å. The real crystal's pattern can be another.", "It isn't an altermagnet, since a translation takes one spin's atoms to the other's, which makes the two spins' bands the same at every k-point. None of the orders that were searched is one.", "The remaining notes are on the crystal's structure and ground state.", "The magnetic order is undecided, since the lowest states are too close to rank with confidence."]}}